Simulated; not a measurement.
{"formula": "C14H14BrNO5", "space_group": "P2_1", "property": "relaxed structure and formation energy", "method": {"name": "r²SCAN+rVV10", "program": "dft", "known_error": "On molecular and organic crystals with hydrogen in our tests, none with a Hubbard U, it put 14 formation energies 0.1 eV per atom below their measured enthalpies, and made volumes 5% too small, on average. Its competing phases and elements may have used any of our builds. Put on one zero, their energies agreed within 0.13 meV per atom in nine of ten, but about one magnetic run in fifty ended in another state."}, "notes": ["The hull is built from a list of measured and predicted phases of these elements, in the same method. Most of those were relaxed by a learned potential and then loosely by DFT, which in a few left the potential's cell as it was.", "The formation energy leaves out zero-point energy, which matters with so much hydrogen.", "The cohesive energy is relative to free atoms, and not to free molecules.", "An organic compound can lie far above the hull and still keep, since its bonds change only over high barriers.", "The groups are judged by their atoms' distances, and leave out bonds to metals.", "A label such as C1 counts that element's sites, in the structure's order.", "The formation energy is relative to graphite, H₂ molecules, O₂ molecules, N₂ molecules and solid Br₂.", "Our list of phases has no other structure of this formula, so none was compared.", "In a crystal of molecules, the gap in r²SCAN+rVV10 was typically 35 to 45% narrower than by G₀W₀ in our tests."], "structure": {"cell": {"a": 9.293, "b": 6.436, "c": 11.969, "beta": 106.62}, "sites": [["C", "2a", 0.0706, 0, 0.2244], ["C", "2a", 0.0971, 0.1301, 0.3353], ["C", "2a", 0.097, 0.5075, 0.8486], ["C", "2a", 0.1186, 0.7805, 0.2721], ["C", "2a", 0.1143, 0.7897, 0.3988], ["C", "2a", 0.1465, 0.7278, 0.8883], ["C", "2a", 0.1734, 0.0702, 0.1517], ["C", "2a", 0.2005, 0.4083, 0.7868], ["C", "2a", 0.2252, 0.4961, 0.687], ["C", "2a", 0.2703, 0.2208, 0.8282], ["C", "2a", 0.3092, 0.3916, 0.6258], ["C", "2a", 0.334, 0.1169, 0.2142], ["C", "2a", 0.3575, 0.1163, 0.7694], ["C", "2a", 0.3727, 0.2018, 0.6675], ["H", "2a", 0.0128, 0.7232, 0.4124], ["H", "2a", 0.045, 0.6608, 0.2223], ["H", "2a", 0.0648, 0.8079, 0.9221], ["H", "2a", 0.1016, 0.4171, 0.9269], ["H", "2a", 0.1746, 0.8208, 0.8218], ["H", "2a", 0.1761, 0.6449, 0.6539], ["H", "2a", 0.213, 0.7195, 0.4587], ["H", "2a", 0.2321, 0.7454, 0.2687], ["H", "2a", 0.2568, 0.1559, 0.9082], ["H", "2a", 0.322, 0.4547, 0.5455], ["H", "2a", 0.3459, 0.2862, 0.215], ["H", "2a", 0.369, 0.0625, 0.3042], ["H", "2a", 0.4071, 0.0528, 0.1657], ["H", "2a", 0.4122, -0.0279, 0.8037], ["O", "2a", 0.0957, 0.3175, 0.3412], ["O", "2a", 0.1185, 0.0085, 0.4291], ["O", "2a", 0.1256, 0.0842, 0.0462], ["O", "2a", 0.2768, 0.6255, 0.0771], ["O", "2a", 0.3998, 0.8013, 0.9804], ["N", "2a", 0.286, 0.7171, 0.9898], ["Br", "2a", 0.4828, 0.0522, 0.582]], "relaxed_in": "r²SCAN+rVV10", "before_relaxation": {"source": "a measured one from the Crystallography Open Database", "space_group": "P2_1", "cell": {"a": 9.624, "b": 6.655, "c": 12.05, "beta": 105.79}, "sites": [["C", "2a", 0.0624, 0, 0.2251], ["C", "2a", 0.086, 0.13, 0.3336], ["C", "2a", 0.0991, 0.5012, 0.8475], ["C", "2a", 0.1125, 0.7879, 0.274], ["C", "2a", 0.1136, 0.8024, 0.4003], ["C", "2a", 0.1506, 0.7112, 0.8887], ["C", "2a", 0.1619, 0.0712, 0.1521], ["C", "2a", 0.2002, 0.4023, 0.785], ["C", "2a", 0.2275, 0.486, 0.6873], ["C", "2a", 0.2662, 0.2221, 0.8245], ["C", "2a", 0.3121, 0.3888, 0.6295], ["C", "2a", 0.3152, 0.1218, 0.2133], ["C", "2a", 0.3525, 0.1224, 0.7683], ["C", "2a", 0.3734, 0.208, 0.6702], ["H", "2a", 0.0284, 0.7383, 0.4125], ["H", "2a", 0.0456, 0.6852, 0.2346], ["H", "2a", 0.0779, 0.779, 0.9171], ["H", "2a", 0.1046, 0.4206, 0.9167], ["H", "2a", 0.1664, 0.789, 0.8251], ["H", "2a", 0.1876, 0.6101, 0.6607], ["H", "2a", 0.1985, 0.7364, 0.4487], ["H", "2a", 0.208, 0.7574, 0.2665], ["H", "2a", 0.2521, 0.1662, 0.8913], ["H", "2a", 0.3279, 0.4449, 0.5633], ["H", "2a", 0.3286, 0.2647, 0.2121], ["H", "2a", 0.3368, 0.0763, 0.2917], ["H", "2a", 0.3786, 0.057, 0.1752], ["H", "2a", 0.3954, 0.0005, 0.7958], ["O", "2a", 0.0776, 0.3096, 0.3363], ["O", "2a", 0.1151, 0.0173, 0.4285], ["O", "2a", 0.1176, 0.0756, 0.0481], ["O", "2a", 0.2843, 0.6108, 0.0704], ["O", "2a", 0.3955, 0.7696, 0.9679], ["N", "2a", 0.2877, 0.6957, 0.9825], ["Br", "2a", 0.4861, 0.0685, 0.5878]]}}, "values": {"formation_energy_eV_per_atom": -0.221, "energy_above_hull_meV_per_atom": 340, "cohesive_energy_eV_per_atom": 4.83, "band_gap_eV": 3.1, "gap_is_direct": true, "least_direct_gap_eV": 3.1, "density_g_per_cm3": 1.72, "volume_Å3_per_atom": 9.8, "magnetic_order": "none", "covalent_groups_of_non_metals_per_formula_unit": {"C14H14BrNO5": 1}, "dimensions_of_bonding": 0, "is_polar": true, "nearest_neighbours_Å": {"C–H": 1.08, "C–O": 1.21, "O–N": 1.22, "C–C": 1.38, "C–Br": 1.9}, "neighbours": {"C1": "4 C (2 at 1.53, 1 at 1.54 and 1 at 1.55 Å)", "C2": "2 O at 1.21 and 1.34 Å (122° apart) and 1 C at 1.53 Å", "C3": "1 H at 1.09 Å and 3 C (1 at 1.51, 1 at 1.52 and 1 at 1.55 Å)", "C4": "2 H at 1.09 Å (107° apart) and 2 C at 1.53 and 1.54 Å (C–C–C 104°)", "C5": "2 H at 1.09 Å (110° apart), 1 O at 1.45 Å and 1 C at 1.53 Å (O–C–C 106°)", "C6": "2 H at 1.09 Å (111° apart), 1 N at 1.50 Å and 1 C at 1.52 Å (N–C–C 109°)", "C7": "1 O at 1.22 Å and 2 C at 1.50 and 1.53 Å", "C8": "3 C (1 at 1.39, 1 at 1.40 and 1 at 1.51 Å)", "C9, C10, C11 and C13": "1 H at 1.08 to 1.09 Å and 2 C at 1.38 to 1.40 Å (C–C–C 118 to 121°)", "C12": "3 H at 1.09 Å and 1 C at 1.50 Å", "C14": "2 C at 1.38 and 1.39 Å (122° apart) and 1 Br at 1.90 Å", "H1, H2, H3, H4, H5, H6, H7, H8, H9, H10, H11, H12, H13 and H14": "1 C at 1.08 to 1.09 Å", "O1 and O3": "1 C at 1.21 to 1.22 Å", "O2": "2 C at 1.34 and 1.45 Å (112° apart)", "O4 and O5": "1 N at 1.22 Å", "N": "2 O at 1.22 Å (124° apart) and 1 C at 1.50 Å", "Br": "1 C at 1.90 Å"}, "lowest_mixture_of_other_formulas": [{"formula": "H2O", "space_group": "R-3", "share_of_atoms": 0.429, "formation_energy_eV_per_atom": -1.067, "structure_is_from": "the Materials Project"}, {"formula": "C", "share_of_atoms": 0.4}, {"formula": "NH4Br", "space_group": "P-43m", "share_of_atoms": 0.171, "formation_energy_eV_per_atom": -0.6, "structure_is_from": "the Materials Project"}], "energy_above_that_mixture_meV_per_atom": 340}, "measured": ["Measured at 296 K: a = 9.624 Å, b = 6.655 Å, c = 12.050 Å and β = 105.79° (Wang et al., Acta Crystallographica E, 2012; COD 2233261). The relaxed volume is 7.6% smaller. In the measured cell, the relaxed fractional coordinates put every atom but H within 0.24 Å of its measured place, and every H within 0.33 Å. A measured place of H is often rough, above all where it was found with X-rays, which hardly see H and put it too near the atom that it is bonded to."], "notes_on_the_results": {"notes": ["DFT reaches this structure both by itself and after a learned potential has taken the relaxation's first steps. No distortion of lower symmetry was looked for, except any that an order of spins or orbitals brings, so the crystal may be unstable against one.", "Its volume ends 8% smaller than in the measured structure from which it began. The calculation leaves out thermal and zero-point expansion.", "The strongest bonds, judged by their lengths, form separate C₁₄H₁₄O₅NBr groups, and the shortest contact between those is H–H at 2.10 Å. Between atoms other than H it is O–N at 2.97 Å.", "No moments survive from a start with parallel spins.", "The band gap is direct, at the zone-boundary point k = (0.5, 0, 0). The conduction bands are as low at Γ, to within 0.01 eV. Here k is in the reciprocal axes of the conventional cell."]}, "run_times": {"relaxation_and_ground_state": ["The learned potential PET-MAD, first guess at the structure, which DFT may not use (70 atoms): 49 s on 4 vCPUs (AMD EPYC).", "r²SCAN+rVV10 single point, 2 runs (70 atoms, 18 k-points, spin-polarised): 37 to 43 s each on 16 vCPUs (Intel Xeon).", "r²SCAN+rVV10 relaxation, 4 runs (70 atoms): from 16 s (60 k-points, 2 steps) to 62 s (18 k-points, 15 steps) on 16 vCPUs, summing to 2.6 min.", "r²SCAN+rVV10 single point with band energies, 2 runs (70 atoms, 18 k-points): 34 s (bands at 46 k-points) and 50 s (bands at 32 k-points) on 16 vCPUs (Intel Xeon).", "Together these used 88 vCPU-minutes."]}}